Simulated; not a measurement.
{"title": "On bare MgO(100), one Mg atom takes 2 Cl and then 1 CO", "sort": "ligand addition", "process": "A model of a step in thermal atomic layer etching. Materials and reagents are varied systematically, so this pair needn't be a known or workable etch.", "surface": "bare MgO(100). The reacting atom is one of the top Mg atoms, chosen for its low coordination. It starts with 5 O as neighbours.", "notation": "Each energy is that of its equation's right side less the left, so it's negative where energy is released. What isn't in square brackets is a gas.", "series": [{"series": "On oxides, a metal atom takes 2 Cl and then 1 CO", "what_changes": "the surface", "here": "bare MgO(100)"}, {"series": "On the (100) face of a rock-salt oxide, a metal atom takes 2 Cl and then 1 CO", "what_changes": "the compound", "here": "MgO"}, {"series": "On bare MgO(100), one Mg atom takes 2 Cl and then 1 of a neutral base", "what_changes": "the ligand", "here": "CO"}, {"series": "On bare MgO(100), one Mg atom takes 2 Cl and then one CO after another", "what_changes": "their number", "here": 1}], "method": {"slab": "The slab was cut from the bulk crystal, with 3 planes, of which the lowest is held. Its back is bare and relaxed. For this record DFT relaxed all but the 32 held atoms of the slab's 96 (Mg₄₈O₄₈), in a periodic cell of 11.87 by 11.87 Å at 90° (1.41 nm²) that is 25 Å high.", "dft": "Plane-wave PAW DFT in our DFT code, with a cutoff of 570 eV (around which the plane waves fade out), the Γ point alone, Gaussian smearing of 0.02 eV and a dipole correction. Each gas is one molecule in a box, at the same cutoff. Structures were converged on r²SCAN+rVV10's own forces, to 0.03 eV/Å unless a doubt says otherwise, by our optimiser, in which a learned potential only chooses the next point. Each energy is then a single point with a search for lower electronic states, magnetic ones included. The values in HSE06-D3(BJ), rev-vdW-DF2, RPBE and ωB97M-V are such single points on r²SCAN+rVV10's structures, and not those methods' own minima or saddles. RPBE has no dispersion term, so can put a state that dispersion binds, as it does a large adsorbed molecule, far too high.", "search": "Each changed surface was searched with the potential PET-MAD-S 1.6, learned from r²SCAN without spin, with D3(BJ) added, in 528 to 768 relaxations from random starts, short hot dynamics, ligands placed anew, hops of anions and hops of protons. Only forms in which every ligand is whole and bonded to the reacting atom, and no other metal atom has moved by over 1.6 Å, were counted. Those counts include a deeper search, from new starts and with more moves of anions, for the surface with 2 Cl on its Mg atom and 2 H on its O atoms, the surface with 2 Cl and 1 CO on its Mg atom and 2 H on its O atoms and the surface without its Mg atom and with 2 H in its place. Some of its starts had the Cl and OH where other ligands' searches had put them. The vacancy was also searched without the limit on moves, which gained 0.1 eV at most. Molecules' shapes and spins were searched with the learned potential OrbMol-v2. DFT relaxed the lowest one or few of each, and its own lowest is given. A lower form may exist.", "crystal": "The bulk crystal is MgO in the space group Fm-3m, relaxed in r²SCAN+rVV10, with a 8×8×8 mesh of k-points."}, "known_errors": ["This sort of step hasn't been checked against measurements on surfaces.", "A search with twice the effort and another seed led DFT to a form of one of the changed surfaces over 0.1 eV lower in 11 of 46 repeated cases (by up to 1.33 eV). Those repeats were made without any deeper search. On halides, slabs with 1.5 to 2.1 times the atoms changed 12 cases' energies by 0.076 eV on average (2.1% of their mean size), and by at most 0.22. VASP, on the same structures and where it found the same total moments, changed 26 cases' energies by 0.035 eV on average (1.3% of their mean size), and by at most 0.18. A finer k-mesh changed 24 cases' energies by 0.007 eV on average (0.2% of their mean size), and by at most 0.08.", "With two or more ligands on the atom, one search alone can miss a far lower form. ", "Molecules and crystals passed our check of the changes between like cases, against measured or tabulated enthalpies, which include the vibrations that these energies lack. r²SCAN+rVV10's mean errors, with their shares of the enthalpies' mean size, were 0.17 eV (5%) for 19 sublimations of halides, 0.10 eV (9%) for 13 gaseous dimers and adducts, 0.31 eV (33%) for 9 gas reactions that each exchange two to four F for Cl (half of it from InF₃ alone) and 0.33 eV (35%) for 4 reactions that form gaseous acetylacetonates. In the first two groups its values mostly lie above the enthalpies. On r²SCAN+rVV10's structures the four shares were 4, 8, 50 and 52% in HSE06-D3(BJ); 11, 10, 39 and 46% in rev-vdW-DF2; 43, 42, 41 and 53% in RPBE; 4, 5, 35 and 24% in ωB97M-V.", "Energies are electronic ones, extrapolated to no smearing, with no zero-point, thermal or entropy terms and no spin–orbit coupling. They hold for this slab and coverage, and the slab's size wasn't varied for this case.", "These are differences between minima. No barrier was calculated, nor any decomposition of the ligands, and each gas is the one written molecule, though some would condense or form larger ones."], "values": [{"quantity": "energy to take up the last ligand", "definition": "[the surface with 2 Cl on its Mg atom and 2 H on its O atoms] + CO → [the surface with 2 Cl and 1 CO on its Mg atom and 2 H on its O atoms]", "eV": {"r²SCAN+rVV10": 0.13, "HSE06-D3(BJ)": 0.19, "rev-vdW-DF2": 0.16, "RPBE": 0.41, "ωB97M-V": 0.18}, "agreement": "The 4 methods with dispersion agree on the sign, and span 0.06 eV, or 46% of r²SCAN+rVV10's value. RPBE, without dispersion, has the same sign as r²SCAN+rVV10."}, {"quantity": "energy for the atom to leave with its ligands", "definition": "[the surface with 2 Cl and 1 CO on its Mg atom and 2 H on its O atoms] → [the surface without its Mg atom and with 2 H in its place] + MgCl₂(CO)", "eV": {"r²SCAN+rVV10": 2.83, "HSE06-D3(BJ)": 3.2, "rev-vdW-DF2": 2.44, "RPBE": 1.42, "ωB97M-V": 2.76}, "agreement": "The 4 methods with dispersion agree on the sign, and span 0.76 eV, or 27% of r²SCAN+rVV10's value. RPBE, without dispersion, has the same sign as r²SCAN+rVV10."}, {"quantity": "energy of the whole removal from this site", "definition": "[the starting surface] + 2 HCl + CO → [the surface without its Mg atom and with 2 H in its place] + MgCl₂(CO)", "eV": {"r²SCAN+rVV10": 0.58, "HSE06-D3(BJ)": 0.83, "rev-vdW-DF2": 0.62, "RPBE": 0.48, "ωB97M-V": 0.68}, "agreement": "The 4 methods with dispersion agree on the sign, and span 0.25 eV, or 43% of r²SCAN+rVV10's value. RPBE, without dispersion, has the same sign as r²SCAN+rVV10."}, {"quantity": "energy of the whole removal from the bulk crystal", "definition": "[one Mg atom's share of the bulk crystal] + 2 HCl + CO → MgCl₂(CO) + H₂O", "eV": {"r²SCAN+rVV10": 1.03, "HSE06-D3(BJ)": 1.19, "rev-vdW-DF2": 0.88, "RPBE": 0.27, "ωB97M-V": 1.07}, "agreement": "The 4 methods with dispersion agree on the sign, and span 0.31 eV, or 30% of r²SCAN+rVV10's value. RPBE, without dispersion, has the same sign as r²SCAN+rVV10."}], "notes": ["In the search for the surface with 2 Cl on its Mg atom and 2 H on its O atoms, the learned potential met a form 0.20 eV below its own lowest, in which a ligand was no longer bonded to the reacting atom, and which DFT didn't calculate. That form was passed over, so the state may be metastable.", "In the search for the surface with 2 Cl and 1 CO on its Mg atom and 2 H on its O atoms, DFT met a form 0.76 eV lower in which a ligand was no longer bonded to the reacting atom. That form was passed over, so the state may be metastable."], "states": {"about": "All of these are r²SCAN+rVV10's, unless a key names another method. An atom's number is its place in the cell, and a bonded neighbour is any atom within about 1.3 times the sum of the covalent radii. A slab's gap and edges are those of the whole thin slab at its k-points, surface states and underside included, so they aren't the material's own. Where a molecule has no bound empty level, its LUMO is a state of its box. The dipole is the whole cell's, and is positive where its positive end is on top. Numbers differ from state to state. Positions are those of the reacting atom, its ligands and their bonded neighbours, or of the atoms around a vacancy, with the vacuum along +z.", "each": [{"state": "the starting surface", "formula": "Mg₄₈O₄₈", "bonded_neighbours_Å": {"Mg74": "O58 2.08, O90 2.10, O89 2.10, O85 2.10, O86 2.10"}, "bonds_that_tie_it_to_the_surface_Å": {"Mg74": [2.08, 2.1, 2.1, 2.1, 2.1]}, "bader_charges_e": {"Mg74": 1.74}, "gap_eV": {"r²SCAN+rVV10": 4.09, "HSE06-D3(BJ)": 4.89}, "band_edges_from_the_vacuum_eV": {"r²SCAN+rVV10": {"highest_filled": -5.45, "lowest_empty": -1.36}, "HSE06-D3(BJ)": {"highest_filled": -6.1, "lowest_empty": -1.22}}, "dipole_e_Å": 0.0, "positions_Å": "O58 5.91 2.96 8.12; Mg74 5.91 2.96 10.20; O85 4.43 1.48 10.24; O86 4.43 4.44 10.24; O89 7.40 1.48 10.24; O90 7.40 4.44 10.24"}, {"state": "the surface with 2 Cl on its Mg atom and 2 H on its O atoms", "formula": "Mg₄₈H₂O₄₈Cl₂", "bonded_neighbours_Å": {"Mg74": "O89 1.98, O85 1.99, Cl99 2.37, Cl100 2.37", "H97": "O90 0.98", "H98": "O86 0.98"}, "bonds_that_tie_it_to_the_surface_Å": {"Mg74": [1.98, 1.99]}, "ligands'_bonds_to_metal_atoms_Å": ["Cl: Cl99–Mg74 2.37", "Cl: Cl100–Mg73 2.51, Cl100–Mg74 2.37"], "rise_from_its_starting_place_Å": 1.2, "bader_charges_e": {"Mg74": 1.72, "Cl99": -0.81, "Cl100": -0.89, "sum over the ligands": -1.69}, "gap_eV": {"r²SCAN+rVV10": 4.16, "HSE06-D3(BJ)": 4.97}, "dipole_e_Å": -0.8}, {"state": "the surface with 2 Cl and 1 CO on its Mg atom and 2 H on its O atoms", "formula": "Mg₄₈CH₂O₄₉Cl₂", "other_starts_relaxed_by_dft_lie_higher_by_eV": [0.03], "bonded_neighbours_Å": {"Mg74": "O89 2.00, O85 2.11, Cl98 2.36, Cl97 2.44, C100 2.37", "H99": "O90 0.98", "H102": "O86 0.97"}, "bonds_that_tie_it_to_the_surface_Å": {"Mg74": [2.0, 2.11]}, "ligands'_bonds_to_metal_atoms_Å": ["Cl: Cl97–Mg74 2.44, Cl97–Mg78 2.82", "Cl: Cl98–Mg73 2.57, Cl98–Mg74 2.36", "CO: C100–Mg74 2.37"], "rise_from_its_starting_place_Å": 1.41, "bader_charges_e": {"Mg74": 1.73, "Cl97": -0.82, "Cl98": -0.86, "C100": 1.12, "sum over the ligands": -1.74}, "gap_eV": {"r²SCAN+rVV10": 3.58, "HSE06-D3(BJ)": 4.81}, "band_edges_from_the_vacuum_eV": {"r²SCAN+rVV10": {"highest_filled": -6.37, "lowest_empty": -2.8}, "HSE06-D3(BJ)": {"highest_filled": -7.08, "lowest_empty": -2.27}}, "dipole_e_Å": -0.73, "positions_Å": "Mg73 5.92 -0.19 10.25; Mg74 6.06 1.98 11.61; Mg78 8.93 2.87 10.31; O85 4.43 1.50 10.35; O86 4.45 4.48 10.27; O89 7.43 1.39 10.29; O90 7.43 4.64 10.27; Cl97 7.73 3.29 12.82; Cl98 5.82 -0.03 12.81; H99 7.35 4.30 11.19; C100 4.53 2.93 13.16; O101 3.84 3.22 13.99; H102 5.07 3.75 10.11"}, {"state": "CO", "formula": "CO", "bader_charges_e": {"C1": 1.21}}, {"state": "the surface without its Mg atom and with 2 H in its place", "formula": "Mg₄₇H₂O₄₈", "other_starts_relaxed_by_dft_lie_higher_by_eV": [0.28], "bonded_neighbours_Å": {"H96": "O84 0.97", "H97": "O89 0.97", "O89": "H97 0.97, Mg78 2.12, Mg42 2.19, Mg74 2.20, Mg77 2.20", "O84": "H96 0.97, Mg69 2.12, Mg37 2.19, Mg70 2.20, Mg73 2.20", "O58": "Mg10 2.01, Mg42 2.04, Mg37 2.04, Mg38 2.06, Mg41 2.06", "O88": "Mg76 2.01, Mg73 2.05, Mg77 2.05, Mg41 2.10", "O85": "Mg71 2.01, Mg70 2.05, Mg74 2.05, Mg38 2.10"}, "gap_eV": {"r²SCAN+rVV10": 3.96, "HSE06-D3(BJ)": 4.78}, "dipole_e_Å": 0.04, "positions_Å": "O58 5.91 2.96 8.05; O84 4.41 1.46 10.28; O85 4.33 4.55 10.27; O88 7.50 1.37 10.27; O89 7.42 4.46 10.28; H96 5.07 2.12 10.54; H97 6.75 3.80 10.54"}, {"state": "MgCl₂(CO)", "formula": "MgCOCl₂", "bonded_neighbours_Å": {"Mg1": "Cl3 2.19, Cl2 2.19, C4 2.34"}, "bader_charges_e": {"Mg1": 1.71, "Cl2": -0.85, "Cl3": -0.85, "C4": 1.13}, "homo_lumo_gap_eV": {"r²SCAN+rVV10": 3.89, "HSE06-D3(BJ)": 5.03}, "positions_Å": "Mg1 7.97 7.33 7.67; Cl2 6.65 8.05 6.08; Cl3 9.36 6.03 8.76; C4 7.79 9.11 9.18; O5 7.70 9.96 9.90"}, {"state": "HCl", "formula": "HCl", "bonded_neighbours_Å": {"H1": "Cl2 1.28"}, "bader_charges_e": {"H1": 0.29, "Cl2": -0.29}}, {"state": "H₂O", "formula": "H₂O", "bonded_neighbours_Å": {"H1": "O2 0.96"}, "bader_charges_e": {"H1": 0.57, "O2": -1.14}}]}, "run_times": ["r²SCAN+rVV10 relaxation in our DFT code, with the learned potential PET-MAD choosing the steps, 9 runs (96 to 102 atoms): 30 to 124 s each on 16 vCPUs (AMD EPYC, Intel Xeon).", "r²SCAN+rVV10 single point in our DFT code, with a search for lower electronic states, 9 runs (96 to 102 atoms): 42 to 151 s each on 16 vCPUs (AMD EPYC, Intel Xeon).", "search for low forms with the learned potential PET-MAD and D3(BJ), 19 runs (97 to 124 atoms): 858 to 2,909 s each on 16 vCPUs (AMD EPYC, Intel Xeon).", "search for low forms with the learned potential PET-MAD and D3(BJ) (96 atoms): 1,757 s on 32 vCPUs (AMD EPYC).", "rev-vdW-DF2 single point in our DFT code, with a search for lower electronic states, 5 runs (96 to 102 atoms): 24 to 119 s each on 16 vCPUs (AMD EPYC, Intel Xeon, Intel Xeon 6975P-C).", "RPBE single point in our DFT code, with a search for lower electronic states, 5 runs (96 to 102 atoms): 19 to 72 s each on 16 vCPUs (AMD EPYC, Intel Xeon).", "HSE06-D3(BJ) single point in our DFT code, with a search for lower electronic states, 2 runs (96 to 102 atoms): 13 to 16 s each on one H100.", "ωB97M-V single point in our DFT code, with a search for lower electronic states, 3 runs (96 to 97 atoms): 21 to 29 s each on one H200.", "HSE06-D3(BJ) single point in our DFT code, with a search for lower electronic states (100 atoms): 380 s on 16 vCPUs (Intel Xeon).", "ωB97M-V single point in our DFT code, with a search for lower electronic states (100 atoms): 949 s on 16 vCPUs (AMD EPYC).", "ωB97M-V single point in our DFT code, with a search for lower electronic states (102 atoms): 34 s on one H100.", "search for a molecule's low forms with the learned potential OrbMol-v2, 4 runs (2 to 5 atoms): 7 to 19 s each on 8 vCPUs (AMD EPYC).", "r²SCAN+rVV10 relaxation of a molecule in our DFT code, with the learned potential OrbMol-v2 choosing the steps, 4 runs (2 to 5 atoms): 11 to 25 s each on 16 vCPUs (AMD EPYC, Intel Xeon).", "r²SCAN+rVV10 single point of a molecule in our DFT code, with a search for lower electronic states, 4 runs (2 to 5 atoms): 32 to 76 s each on 8 vCPUs (AMD EPYC, Intel Xeon).", "rev-vdW-DF2 single point of a molecule in our DFT code, with a search for lower electronic states, 4 runs (2 to 5 atoms): 18 to 58 s each on 8 vCPUs (AMD EPYC, Intel Xeon).", "RPBE single point of a molecule in our DFT code, with a search for lower electronic states, 4 runs (2 to 5 atoms): 9 to 36 s each on 8 vCPUs (AMD EPYC, AMD EPYC 9755).", "HSE06-D3(BJ) single point of a molecule in our DFT code, with a search for lower electronic states, 4 runs (2 to 5 atoms): 17 to 71 s each on 8 vCPUs (AMD EPYC, Intel Xeon).", "ωB97M-V single point of a molecule in our DFT code, with a search for lower electronic states, 4 runs (2 to 5 atoms): 60 to 174 s each on 8 vCPUs (AMD EPYC, Intel Xeon).", "HSE06-D3(BJ) single point in our DFT code, with a search for lower electronic states, 2 runs (97 atoms): 15 to 19 s each on one H200.", "r²SCAN+rVV10 single point of the bulk crystal in our DFT code, with a search for lower electronic states (2 atoms): 5 s on 16 vCPUs (AMD EPYC).", "rev-vdW-DF2 single point of the bulk crystal in our DFT code, with a search for lower electronic states (2 atoms): 4 s on 16 vCPUs (AMD EPYC).", "RPBE single point of the bulk crystal in our DFT code, with a search for lower electronic states (2 atoms): 4 s on 16 vCPUs (AMD EPYC).", "HSE06-D3(BJ) single point of the bulk crystal in our DFT code, with a search for lower electronic states (2 atoms): 14 s on one H200.", "ωB97M-V single point of the bulk crystal in our DFT code, with a search for lower electronic states (2 atoms): 16 s on one H100."]}